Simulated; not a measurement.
{"formula": "Mg2Ti3O8", "space_group": "P6_3mc", "property": "point defect", "of": {"defect": "Ti vacancy"}, "method": {"name": "r²SCAN supercell at one k-point, searched from several starting structures in PBEsol, corrected for its size, and set against HSE06's band edges", "program": "VASP 6.6.1, with our DFT code for the band edges and the permittivity, and pydefect 0.10.1 for the correction", "known_error": "This sort of defect wasn't checked systematically, but donors' levels deeper than 0.1 eV were 0.4 eV from measured ones on average, and anion vacancies' 0.6 eV, and localised holes were up to 0.8 eV too deep; formation energies were 0.5 eV off for Schottky and Frenkel pairs, nearly all in halides, and a like calculation of neutral oxygen vacancies was 0.8 eV off."}, "notes": ["Charges from +2 to −4 were calculated, in a supercell of 78 atoms whose images lie 10.2 Å apart. There, at one mean-value k-point, away from Γ, VASP relaxed 65 defect structures with PBEsol, and then, with r²SCAN, the best at each charge that the defect held. A relaxation stops, often at its first step in the second functional, once it is predicted to gain under 4 meV more in the first or 8 meV in the second, and that gain is counted. One that runs out of steps may have up to 50 meV left. The size correction (after Kumagai and Oba) uses a static permittivity of 8 to 83 by axis.", "The remaining notes are on the crystal's structure and ground state.", "In a wide-gap oxide of Ti, V, Nb, Ta, Mo or W, the gap in r²SCAN is typically 0 to 15% below the measured edge of absorption, by our tests."], "caution": "Some of these results are doubtful; see the notes after them.", "structure": {"cell": {"a": 5.915, "c": 9.341}, "sites": [["Mg", "2b", "1/3", "2/3", 0], ["Mg", "2b", "1/3", "2/3", 0.3931], ["Ti", "6c", 0.1628, 0.8372, 0.6726], ["O", "2a", 0, 0, 0.0649], ["O", "2b", "1/3", "2/3", 0.7856], ["O", "6c", 0.1634, 0.8366, 0.2713], ["O", "6c", 0.4811, 0.5189, 0.5503]], "relaxed_in": "r²SCAN", "starting_structure": "a calculated one from the Materials Project"}, "values": {"host_band_gap_eV": 4.39, "stable_charges": null, "transition_levels": [{"charges": "+2/+1", "above_valence_band_eV": null, "below_conduction_band_eV": null}, {"charges": "+1/0", "above_valence_band_eV": null, "below_conduction_band_eV": null}, {"charges": "0/-1", "above_valence_band_eV": 1.82, "below_conduction_band_eV": 2.57}, {"charges": "-1/-2", "above_valence_band_eV": null, "below_conduction_band_eV": null}, {"charges": "-2/-3", "above_valence_band_eV": null, "below_conduction_band_eV": null}, {"charges": "-3/-4", "above_valence_band_eV": 2.12, "below_conduction_band_eV": 2.27, "kind": "hole localised at the defect"}], "formation_energy_with_fermi_level_at_valence_band_top_eV": {"+2": 3.38, "+1": null, "0": 5.28, "-1": 7.1, "-2": null, "-3": 11.31, "-4": 13.44}, "formation_energy_with_fermi_level_in_mid_gap_eV": null, "growth_for_these_energies": {"favours_the_defect": "most", "chemical_potentials_from_elements_at_0_K_eV": {"Ti": -7.79}, "in_equilibrium_with": ["the phases into which the crystal would decompose, in its place", "O₂ gas at 1000 K and 1 bar", "solid MgTi₂O₅ from the Materials Project", "solid MgTiO₃ from the Materials Project"]}, "opposite_growth": {"chemical_potentials_from_elements_at_0_K_eV": {"Ti": -2.31}, "in_equilibrium_with": ["the phases into which the crystal would decompose, in its place", "solid MgTi₂O₅ from the Materials Project", "solid MgTiO₃ from the Materials Project", "solid Mg₁₁Ti₂₅O₆₀ from the Materials Project"], "adds_to_formation_energy_eV": 5.49}, "unpaired_electrons": {"+2": 0, "0": 2, "-1": 1, "-2": 0, "-3": 1, "-4": 0}, "capture_of_a_carrier": {"charge_before": -3, "captures": "electron", "zero_phonon_line_eV": 2.27, "relaxation_energy_eV": 1.12, "mean_phonon_energy_meV": 62, "huang_rhys_factor": 18.0, "classical_barrier_to_nonradiative_capture_eV": 0.3, "emission_peak_if_radiative_eV": 1.16, "emission_width_at_300_K_eV": 0.68}}, "ground_state": {"method": "r²SCAN", "program": "our DFT code", "energy_above_hull_meV_per_atom": 48, "magnetic_order": "none"}, "notes_on_the_results": {"notes": ["Aligned by the mean electrostatic potential, HSE06's valence-band top lies 0.69 eV below r²SCAN's, and its conduction-band bottom 0.55 eV above r²SCAN's, whose gap is 3.15 eV with the supercell's settings. Unless it is said below, a deep level stays put while those edges move, so its depth changes by that edge's shift.", "The level (+1/0) isn't settled: at a charge of +1, its electron might trap itself in so polar a crystal, and no distortion that would trap it was calculated. Whatever that state's energy, the charges +2 and 0 cross 0.95 eV above the valence-band top and 3.44 eV below the conduction-band bottom. The charge of 0 may not be stable at all, since the state at a charge of +1 may lie lower. At the level (−3/−4) the hole is localised on a single O (one with 1 Mg and 1 Ti neighbours). Its energy is taken from the orbital that it empties, in the distorted cell with that orbital filled, since r²SCAN would spread it out, and moves with the valence-band top from r²SCAN to HSE06.", "At a charge of −4, its 6 nearest O (at first 1.91 to 2.04 Å away) move about 0.25 Å outwards. At a charge of −1, with one unpaired electron and 93% of the atoms' spin on two O, one O atom nearby moves 1.7 Å, and then has 1 O at 1.33 Å. At a charge of 0, with two unpaired electrons and 84% of the atoms' spin on two O, one O atom nearby moves 1.7 Å, and then has 1 O at 1.24 Å. At a charge of +2, one O atom nearby moves 2.0 Å, into the empty site, and then has 1 O at 1.31 Å, while one other O atom moves 1.6 Å, and 3 atoms have between them formed 2 O–O bonds of 1.31 to 1.34 Å. At a charge of −3 the defect has the localised hole. 74% of its orbital is on one O, with 7% on another O nearby. The first O's bond to Ti, of 1.73 Å, lengthens by 0.18 Å, and its bond to Mg, of 1.94 Å, lengthens by 0.05 Å.", "At a charge of −2 it or the atoms near it can rearrange, but the best such structure that was found misses being stable by 0.31 eV where it comes nearest: its 6 nearest O (at first 1.91 to 2.04 Å away) move by up to 0.3 Å outwards and 0.3 Å inwards, and two O have formed a bond of 1.51 Å.", "These energies put the crystal 48 meV per atom above its competing phases of other formulas, so it is taken as level with them, which narrows the chemical potentials' range or fixes them.", "At a charge of −3 the defect can capture an electron from the conduction-band bottom, which frees 2.27 eV. The atoms then move, by 2.1 amu^½ Å in mass-weighted distance, and give 1.12 eV to phonons, so the emission peaks at 1.16 eV. Of that relaxation, 0.38 eV is the correction for the cell's size, mostly for the ions' polarisation beyond it. The motion and its forces are only those within the cell. By the forces that set off that motion, the phonons' mean energy is 62 meV, and so the Huang–Rhys factor is 18. That makes the band 0.62 eV wide at half its height in the cold, and 0.68 eV at 300 K. The two states' parabolas cross 0.30 eV up, which is the classical barrier to capture without light. Any error in HSE06's gap passes into these energies. Stiff modes rule the phonons' mean energy, so the Huang–Rhys factor is a lower bound. The electron is taken from its band's edge, though by this method it first traps itself in this crystal, by 0.52 eV, which would lower the zero-phonon line by as much. In our tests in GaN, this method's emission peaks were 0.15 to 0.9 eV too low.", "At a charge of +2 at least one starting structure didn't settle, or rearranged the whole cell, and is left out. At a charge of −2 or above, the vacancy's holes can bond the anions around it in many ways. So further starting structures brought those anions together, or moved one towards the empty site. The most promising new structures, if any, were also relaxed in r²SCAN, and count where it finds them clearly lower. A still lower one isn't ruled out.", "These further numbers aren't settled. A state at a charge of +1 isn't counted, since this method can't put a further, loosely held hole on the same footing as the trapped first one. If it is counted, then by r²SCAN's own states, at +2, +1, 0, −1, −2, −3 and −4, without the trapped one, (+2/+1) lies 0.83 eV above the valence-band top, and (+1/0) lies 1.07 eV above the valence-band top.", "The closed shell at a charge of −2 came out unstable beside a stable open one, from whose structure it wasn't started. So a lower form or spin of it may have been missed, and its energy and levels aren't settled. That charge may be the lowest in mid-gap, so the energy there isn't settled. There is only a bound on the energy at a charge of +1, so the levels on either side aren't settled. With the Fermi level at the valence-band top, Mg on Ti's site and a distant vacancy of Mg together cost 2.0 eV less, so there this vacancy may turn into such a pair. By this method a hole also traps itself in the perfect crystal, by 0.96 eV, so no more than the rest of its depth binds it to the defect.", "These numbers aren't settled, and are only for information. The charges that came out stable are +2, 0, −1, −3 and −4. With the Fermi level at the valence-band top, the formation energy came out at 7.68 eV or less at a charge of +1 and 9.52 eV at −2. A bound isn't a run's energy, but that of the next charge with a weakly bound carrier added. Counted from the valence-band top, the runs put the level (+2/0) at 0.95 eV and the level (−1/−3) at 2.11 eV. In mid-gap the formation energy came out at 4.65 eV.", "O₂ is taken as no richer than at 1000 K and 1 bar, and all else is at 0 K. With the Fermi level less than 1.03 eV below the conduction-band bottom its energy is below zero, so it would form until it had pushed the Fermi level back.", "The size correction reaches 1.6 eV, so the energy at a charge of −4 is less sure. Each charge's spin was chosen at a k-point that splits degenerate levels, and in PBEsol unless another came close there, so a higher one may be the true one. Only the nearest neighbours are listed, so longer bonds may be left out. In such a compound of Ti, HSE06's gap may be too wide as well as too narrow, and the levels' depths err with it. The edges' error also passes into the formation energies of charged states, and of those with a shallow or localised carrier.", "The remaining notes are on the crystal's structure and ground state.", "Learned potentials relaxed some other structures of this formula and put them higher, and DFT didn't calculate them, so one may still be lower."]}, "run_times": {"this_property": ["Our DFT code, r²SCAN single point (26 atoms, 48 k-points): 7 s on 4 vCPUs (Intel Xeon 6975P-C).", "Our DFT code, HSE06 single point with band energies (26 atoms, 32 k-points, bands at 1 k-point): 62 s on 16 vCPUs (AMD EPYC).", "Our DFT code, r²SCAN single point with band energies (26 atoms, 75 k-points, bands at 4 k-points): 15 s on 4 vCPUs (Intel Xeon 6975P-C).", "Our DFT code, r²SCAN DFPT Γ-point phonons, permittivity and Born charges with their ground state (26 atoms, 48 k-points, further k-points of its own for the field's response): 72 s on 16 vCPUs (AMD EPYC).", "pydefect, finite-size charge corrections, 67 runs: 2 to 6 s each on 4 vCPUs, summing to 3.5 min.", "Its runs, timed or not, include those on the perfect crystal, and any on an element, but not those behind its hull of competing phases."]}}